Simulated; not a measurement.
{"formula": "WMn2B4", "space_group": "Immm", "property": "relaxed structure and formation energy", "method": {"name": "r²SCAN", "program": "our DFT code", "known_error": "On magnetic metals in our tests, it missed measured formation enthalpies by 0.08 eV per atom and volumes by 2% on average."}, "notes": ["A learned potential took the relaxation's first steps, and DFT finished it. No distortion of lower symmetry was looked for, except any that an order of spins or orbitals brings, so the crystal may be unstable against one.", "The values with spin–orbit coupling rest on a further run, with no atom moved and the spins started along c. All the others leave it out. In our tests on six compounds, our DFT code and VASP differed by 0.01 eV per atom on average in the coupling's effect on the formation energy.", "The hull is built from a list of measured and predicted phases of these elements, in the same method. Most of those were relaxed by a learned potential and then loosely by DFT, which in a few left the potential's cell as it was.", "In our tests the cohesive energies of 22 transition metals missed by 0.4 eV per atom on average, and a compound carries its elements' errors in proportion.", "The states at the Fermi level are averaged over about 0.1 eV.", "A label such as B1 counts that element's sites, in the structure's order.", "The formation energy is relative to bcc W, antiferromagnetic δ-Mn (lower in r²SCAN than its usual form) and α-rhombohedral B.", "Our list of phases has no other structure of this formula, so none was compared.", "r²SCAN can give a metal moments that are too large, or that the real one lacks, and can choose the wrong order."], "values": {"formation_energy_eV_per_atom": -0.388, "energy_above_hull_meV_per_atom": 37, "cohesive_energy_eV_per_atom": 5.99, "band_gap_eV": 0.0, "states_at_fermi_level_per_eV_per_atom": 0.3, "unenhanced_sommerfeld_coefficient_mJ_per_K2_per_mol_of_atoms": 0.7, "density_g_per_cm3": 9.37, "volume_Å3_per_atom": 8.53, "magnetic_order": "ferromagnetic", "kind_of_order_is_decided_in_this_method": true, "net_moment_μB_per_formula_unit": 4.19, "formation_energy_with_spin_orbit_eV_per_atom": -0.378, "band_gap_with_spin_orbit_eV": 0.0, "states_at_fermi_level_with_spin_orbit_per_eV_per_atom": 0.3, "dimensions_of_bonding": 3, "is_polar": false, "nearest_neighbours_Å": {"B–B": 1.79, "Mn–B": 2.14, "W–B": 2.34}, "neighbours": {"W": "12 B (8 at 2.34 and 4 at 2.43 Å), 4 Mn at 2.83 Å and 4 W (2 at 3.01 and 2 at 3.09 Å)", "Mn": "7 B (2 at 2.14, 1 at 2.15 and 4 at 2.22 Å), 8 Mn (4 at 2.70, 2 at 3.01 and 2 at 3.09 Å) and 2 W at 2.83 Å", "B1": "3 B (2 at 1.79 and 1 at 1.83 Å), 2 Mn at 2.14 Å and 4 W at 2.34 Å", "B2": "2 B at 1.79 Å (115° apart), 5 Mn (1 at 2.15 and 4 at 2.22 Å) and 2 W at 2.43 Å"}, "lowest_mixture_of_other_formulas": [{"formula": "MnB", "space_group": "Pnma", "share_of_atoms": 0.571, "formation_energy_eV_per_atom": -0.468, "structure_is_from": "the Materials Project"}, {"formula": "WB2", "space_group": "P6_3/mmc", "share_of_atoms": 0.429, "formation_energy_eV_per_atom": -0.367, "structure_is_from": "our own calculations"}], "energy_above_that_mixture_meV_per_atom": 37}, "structure": {"cell": {"a": 3.008, "b": 3.087, "c": 12.867}, "sites": [["W", "2a", 0, 0, 0], ["Mn", "4j", 0.5, 0, 0.1866], ["B", "4i", 0, 0, 0.4288], ["B", "4j", 0.5, 0, 0.3539]], "relaxed_in": "r²SCAN", "before_relaxation": {"source": "a calculated one from the Materials Project", "space_group": "Immm", "cell": {"a": 3.022, "b": 3.095, "c": 12.875}, "sites": [["W", "2a", 0, 0, 0], ["Mn", "4j", 0.5, 0, 0.1864], ["B", "4i", 0, 0, 0.4276], ["B", "4j", 0.5, 0, 0.352]]}}, "notes_on_the_results": {"notes": ["The relaxed crystal is itself among the listed phases, one from the Materials Project, and the Materials Project or the COD lists a sample in its space group."]}, "run_times": {"relaxation_and_ground_state": ["Our DFT code, r²SCAN single point, 10 runs: from 7 s (7 atoms, 800 k-points, light settings) to 36 s (14 atoms, 768 k-points, spin-polarised) on 4 vCPUs, summing to 3.5 min.", "Our DFT code, r²SCAN single point, 12 runs (spin-polarised): from 7 s (7 atoms, 1,600 k-points, light settings) to 26 s (14 atoms, 400 k-points, light settings) on 16 vCPUs, summing to 3.0 min.", "Our DFT code, r²SCAN single point, 2 runs (spin-polarised): 6 s (7 atoms, 1,600 k-points) and 10 s (28 atoms, 400 k-points, light settings) on one H100 GPU.", "Our DFT code, r²SCAN relaxation, 3 runs (spin-polarised): from 39 s (14 atoms, 288 k-points, 7 steps) to 64 s (7 atoms, 675 k-points, 8 steps) on 16 vCPUs (AMD EPYC), summing to 2.5 min.", "Our DFT code, r²SCAN single point with band energies (7 atoms, 1,536 k-points, bands at 571 k-points, spin-polarised): 55 s on 4 vCPUs (Intel Xeon 6975P-C).", "Our DFT code, r²SCAN single point with density of states (7 atoms, 480 k-points, 3,840-point k-mesh for the density of states, spin-polarised): 22 s on 4 vCPUs (AMD EPYC 9R45).", "Our DFT code, r²SCAN+SOC single point with density of states (7 atoms, 480 k-points, 3,840-point k-mesh for the density of states): 11 s on one H100 GPU.", "Together these used 1.8 vCPU-hours and 27 s of an H100."]}}